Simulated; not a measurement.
{"formula": "Rh2Ge3Se3", "space_group": "R-3", "property": "point defect", "of": {"defect": "Sb on Se's site", "site": ["Se", "18f", 0.0242, 0.1866, 0.3338]}, "method": {"name": "HSE06 supercell at one k-point, with the atoms held where r²SCAN left them after a search in PBEsol, and corrected for its size", "program": "VASP 6.6.1, with our DFT code for the band gap and the permittivities, and pydefect 0.10.1 for the correction"}, "notes": ["This method can miss carriers that trap themselves on low-spin Co in its oxides, so it may miss one on Rh here, and a shallow level may in truth be deep.", "Only the nearest neighbours are listed, so longer bonds may be left out.", "A shallow level's depth isn't the hybrid's own, since the model takes its mass and permittivity from the study in r²SCAN."], "caution": "Some of these results are doubtful; see the notes after them.", "values": {"host_band_gap_eV": 0.97, "stable_charges": [0, -1], "transition_levels": [{"charges": "0/-1", "above_valence_band_eV": 0.0, "below_conduction_band_eV": 0.97, "kind": "shallow acceptor"}]}, "structure": {"cell": {"a": 12.125, "c": 14.93}, "sites": [["Rh", "6c", 0, 0, 0.2469], ["Rh", "18f", 0.0011, 0.4973, 0.2491], ["Ge", "18f", 0.0106, 0.174, 0.8391], ["Ge", "18f", 0.0587, 0.6036, 0.106], ["Se", "18f", 0.0242, 0.1866, 0.3338], ["Se", "18f", 0.0509, 0.597, 0.5966]], "relaxed_in": "r²SCAN", "starting_structure": "a calculated one from the Materials Project"}, "ground_state": {"method": "r²SCAN", "program": "our DFT code", "energy_above_hull_meV_per_atom": 0, "magnetic_order": "none"}, "notes_on_the_results": {"notes": ["Charges from +1 to −1 were calculated, in a supercell of 64 atoms whose images lie 12.1 Å apart. There, at one mean-value k-point, away from Γ, VASP relaxed nine defect structures with PBEsol, and then, with r²SCAN, the best at each charge that the defect held. A relaxation stops, often at its first step in the second functional, once it is predicted to gain under 4 meV more in the first or 8 meV in the second, and that gain is counted. One that runs out of steps may have up to 50 meV left. The size correction (after Kumagai and Oba) uses a static permittivity of 22. Of two sites it is on the one that is lowest at a charge of −1, by 0.01 eV in PBEsol. Its other charges were started only there, and on another site its levels may differ.", "VASP then ran HSE06 on two of the defect's structures and on the perfect cell, with the atoms held. Those are the states that were stable in r²SCAN or might become so, and the hybrid hasn't tested any other charge. The valence-band top is the perfect cell's highest level, moved by r²SCAN's step from its k-point to the true top, and the gap of 1.0 eV is HSE06's by our DFT code.", "As the Fermi level rises through the gap, the defect's charge goes from 0 to −1. (0/−1) is shallow: no deeper state of its hole was found, and a hydrogen-like model with a calculated band mass of 0.22 free-electron masses binds it by under 0.01 eV. No positive state was found to be stable in the gap.", "Counting from the valence-band top, the study from r²SCAN's energies, in the same gap, has (0/−1) shallow, under 0.01 eV from the valence-band top by a hydrogen-like model.", "At a charge of −1, it has 2 Rh at 2.54 to 2.57 Å and 2 Ge at 2.61 to 2.70 Å, where Se had 2 Rh at 2.50 to 2.55 Å and 2 Ge at 2.52 to 2.68 Å.", "In HSE06 some of the charge is in a band at a charge of 0, so that state is left out.", "These further numbers aren't settled. A state at a charge of 0 isn't counted, since some of the charge is in a band. If it is counted, then by HSE06's own states, at 0 and −1, (0/−1) lies 0.29 eV inside the valence band. The energy of so spread a hole depends on the cell. At its one k-point, the perfect crystal's highest filled level lies 0.62 eV below the valence-band top, and the hole gains up to 0.10 eV by exchange with itself.", "The remaining notes are on the crystal's structure and ground state.", "At its size, the gap in r²SCAN is typically 20 to 40% too narrow, by our tests, and can be under half the real one."], "on_the_method": {"known_error": "Only two deep acceptors' levels were checked, which were 0.06 and 0.13 eV deeper than measured."}}, "run_times": {"this_property": ["Our DFT code, r²SCAN single point (32 atoms, 3×3×3 k-mesh): 26 s on 4 vCPUs (AMD EPYC).", "Our DFT code, HSE06 single point with band energies (32 atoms, 32 k-points, bands at 1 k-point): 5.1 min on 32 vCPUs (AMD EPYC).", "Our DFT code, HSE06 single point (32 atoms, 32 k-points): 3.8 min on 32 vCPUs (AMD EPYC).", "Our DFT code, r²SCAN single point with band energies (32 atoms, 32 k-points, bands at 4 k-points): 14 s on 16 vCPUs (AMD EPYC).", "Our DFT code, r²SCAN DFPT Γ-point phonons, permittivity and Born charges with their ground state (32 atoms, 54 k-points, further k-points of its own for the field's response): 10 min on 16 vCPUs (AMD EPYC).", "pydefect, finite-size charge corrections, 9 runs: 2 to 3 s each on 4 vCPUs (AMD EPYC), summing to 20 s.", "Its runs, timed or not, include those on the perfect crystal, and the semilocal search for the defect's structures."]}}